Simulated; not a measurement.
{"formula": "La5IrIn", "space_group": "P4/mmm", "property": "relaxed structure and formation energy", "method": {"name": "r²SCAN", "program": "dft", "known_error": "On alloys and other crystals with few anions or none in our tests, it missed measured formation enthalpies by 0.05 eV per atom and volumes by 1.5% on average. Its competing phases and elements may have used any of our builds. Put on one zero, their energies agreed within 0.13 meV per atom in nine of ten, but about one magnetic run in fifty ended in another state."}, "notes": ["A learned potential took the relaxation's first steps, and DFT finished it. No distortion of lower symmetry was looked for, except any that an order of spins or orbitals brings, so the crystal may be unstable against one.", "The values with spin–orbit coupling rest on a further run, with no atom moved and the spins started along c. All the others leave it out.", "The hull is built from a list of measured and predicted phases of these elements, in the same method. Most of those were relaxed by a learned potential and then loosely by DFT, which in a few left the potential's cell as it was.", "In our tests the cohesive energies of 22 transition metals missed by 0.4 eV per atom on average, and a compound carries its elements' errors in proportion.", "The states at the Fermi level are averaged over about 0.1 eV.", "A label such as La1 counts that element's sites, in the structure's order.", "The formation energy is relative to double hcp La, fcc Ir and tetragonal In.", "Our list of phases has no other structure of this formula, so none was compared."], "caution": "Some of these results are doubtful; see the notes after them.", "structure": {"cell": {"a": 5.106, "c": 8.38}, "sites": [["La", "1a", 0, 0, 0], ["La", "4i", 0, 0.5, 0.3013], ["Ir", "1b", 0, 0, 0.5], ["In", "1c", 0.5, 0.5, 0]], "relaxed_in": "r²SCAN", "before_relaxation": {"source": "a calculated one from the Alexandria database", "space_group": "P4/mmm", "cell": {"a": 5.089, "c": 8.406}, "sites": [["La", "1a", 0, 0, 0], ["La", "4i", 0, 0.5, 0.2997], ["Ir", "1b", 0, 0, 0.5], ["In", "1c", 0.5, 0.5, 0]]}}, "values": {"formation_energy_eV_per_atom": -0.467, "energy_above_hull_meV_per_atom": 65, "cohesive_energy_eV_per_atom": 4.64, "band_gap_eV": 0.0, "states_at_fermi_level_per_eV_per_atom": 1.1, "unenhanced_sommerfeld_coefficient_mJ_per_K2_per_mol_of_atoms": 2.6, "density_g_per_cm3": 7.61, "volume_Å3_per_atom": 31.21, "magnetic_order": "antiferromagnetic", "kind_of_order_is_decided_in_this_method": false, "net_moment_μB_per_formula_unit": 0.0, "formation_energy_with_spin_orbit_eV_per_atom": -0.465, "band_gap_with_spin_orbit_eV": 0.0, "states_at_fermi_level_with_spin_orbit_per_eV_per_atom": 1.09, "dimensions_of_bonding": 3, "is_polar": false, "nearest_neighbours_Å": {"La–Ir": 3.05, "La–La": 3.33, "La–In": 3.59}, "neighbours": {"La1": "8 La at 3.59 Å and 4 In at 3.61 Å [cuboctahedron]", "La2": "2 Ir at 3.05 Å, 7 La (1 at 3.33, 2 at 3.59 and 4 at 3.61 Å) and 2 In at 3.59 Å", "Ir": "8 La at 3.05 Å [cube]", "In": "12 La (8 at 3.59 and 4 at 3.61 Å) [cuboctahedron]"}, "lowest_mixture_of_other_formulas": [{"formula": "La8IrIn3", "space_group": "P6_3mc", "share_of_atoms": 0.571, "formation_energy_eV_per_atom": -0.574, "structure_is_by_analogy": true}, {"formula": "La3Ir", "space_group": "Pnma", "share_of_atoms": 0.381, "formation_energy_eV_per_atom": -0.535, "structure_is_from": "the Materials Project"}, {"formula": "La", "share_of_atoms": 0.048}], "energy_above_that_mixture_meV_per_atom": 65}, "notes_on_the_results": {"notes": ["The magnetic order is undecided, since the lowest states are too close to rank with confidence. DFT often gives a metal weak moments that the real one lacks, so this one's may not be real."]}, "run_times": {"relaxation_and_ground_state": ["The learned potential PET-MAD, first guess at the structure, which DFT may not use (7 atoms): 9 s on 4 vCPUs (Intel Xeon).", "r²SCAN single point, 10 runs: from 9 s (7 atoms, 150 k-points, light settings) to 52 s (7 atoms, 392 k-points, spin-polarised) on 4 vCPUs (AMD EPYC), summing to 5.1 min.", "r²SCAN single point, 2 runs (14 atoms, spin-polarised): 24 s (96 k-points, light settings) and 45 s (196 k-points) on 16 vCPUs (AMD EPYC).", "r²SCAN relaxation (7 atoms, 245 k-points, spin-polarised, 5 steps): 17 s on 16 vCPUs (AMD EPYC).", "r²SCAN single point, 2 runs (spin-polarised, light settings): 85 s (14 atoms, 128 k-points) and 2.2 min (28 atoms, 64 k-points) on 16 vCPUs (AMD EPYC).", "r²SCAN single point with band energies (14 atoms, 196 k-points, bands at 78 k-points, spin-polarised): 63 s on 16 vCPUs (AMD EPYC).", "r²SCAN single point with density of states (14 atoms, 50 k-points, 400-point k-mesh for the density of states, spin-polarised): 36 s on 16 vCPUs (AMD EPYC).", "r²SCAN+SOC single point with density of states (14 atoms, 50 k-points, 400-point k-mesh for the density of states): 2.0 min on 16 vCPUs (AMD EPYC).", "Together these used 2.7 vCPU-hours."]}}